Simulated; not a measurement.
{"material": "amorphous SiO₂/largely crystalline HfO₂ with an oxide layer of 75% Al and 25% P", "family": "dipole layers between amorphous silica and largely crystalline hafnia", "design": {"dopant": "Al", "codopant": "P", "share": 25}, "added_cations_1e14_per_cm2": {"Al": 5.44, "P": 1.81}, "method": "Learned potentials made this structure. NEP89 quenched the two films, and PET-MAD relaxed them, and then, with every mass set to 25 u, melted the middle of the stack at 5000 K, held it at 3200 K for 4.5 ps, cooled it to 1400 K in 9 ps and then to 100 K, and relaxed it. r²SCAN at 500 eV (PAW, Γ point, dipole correction) then relaxed it for up to 12 steps, towards 0.12 eV/Å. Atoms tagged 0 stayed where the potentials put them, and those tagged 2 moved as one body. The undoped stacks' and crystalline oxides' values were calculated beforehand in the DFT code, with the same PAW files. A threshold shift is the vacuum step of a blank, which is the same stack with a layer of HfO₂, less this stack's. In trials with P alone, no chain of bonds joined the silica to the hafnia in 3 of 16 cells. The shift of such a cell is that of two separate faces with the oxide between them, and not of a bonded gate stack.", "check_against_measurements": "This method missed its check: for six elements, differences between mean shifts were 0.32 V off, where 0.25 was allowed and predicting no change gives 0.44. That supports a large change's direction, and not its size. The other quantities are unchecked. Measured with Al alone, in other stacks: +40 mV for each 10¹⁴/cm² (Suarez-Segovia et al., IEEE Electron Device Letters), and +0.12 V for 0.56 nm of its oxide (Zheng et al., IEEE Transactions on Electron Devices, 2022). No measured shift was compared for P.", "limits": "There is no silicon channel, gate metal or fixed charge, and the layer was put at the interface by hand. The potentials have no explicit long-range electrostatics. PET-MAD's energies favour large dipoles more than r²SCAN's do, so it probably exaggerates differences between layers. The slab's free faces can set its gap. The melt's height is fixed by an assumed volume for each oxide, which the added thickness mostly repeats.", "note": "This is one small glass. Its step scatters from glass to glass by 0.6 to 1.2 V, depending on the layer, so only the mean of many is a prediction. A state's shares are as the DFT code divides it among the atoms, and another division would give other shares.", "zero_of_the_shifts": "The blank only adds HfO₂ to HfO₂, which should shift nothing, yet its vacuum step lies 0.26 ± 0.05 V from that of the stack with no layer, for an unknown cause. So the zero of these shifts is unsure by about that much, and those from the blank were mostly more negative than the measured ones.", "threshold_shift_of_all_cells_V": {"mean": 0.041, "standard_error": 0.094, "cells": 127, "mean_from_the_stack_with_no_layer": 0.302}, "r2SCAN": {"vacuum_step_hafnia_less_silica_eV": -0.3, "slab_gap_eV": 4.066, "highest_filled_state_shares": {"O": 0.94, "Si": 0.0, "Hf": 0.06, "Al": 0.0, "P": 0.0}, "lowest_empty_state_shares": {"O": 0.43, "Si": 0.02, "Hf": 0.54, "Al": 0.01, "P": 0.0}, "threshold_shift_V": -2.085, "largest_force_left_eV_per_angstrom": 0.079, "dopants": {"Al": {"effective_coordination_number": 4.03, "oxygen_bond_angstrom": 1.776, "share_of_its_oxygens_on_Si": 0.48, "share_of_its_oxygens_on_Hf": 0.39}, "P": {"effective_coordination_number": 3.94, "oxygen_bond_angstrom": 1.538, "share_of_its_oxygens_on_Si": 0.12, "share_of_its_oxygens_on_Hf": 0.5}}, "Si_O_Si_bridges": 42, "oxygens_on_one_Si": 12, "O_O_bonds": 0}, "structure_from_the_learned_potentials": {"cell_angstrom": [10.5, 10.5, 29.0], "elements": "O Si Si Si O O O Si O O O Si Si O Si O Si Si Si O Si O O Si O O O Si Si O O O O O Si O O Si O O Si O O O O Si O O Si O O O O Si O Si O O O Si Si O O Si O O O O O O O O Hf O O Hf O O O O Hf O O Hf Hf O Hf O O O Hf O Hf O O O O O Hf O Hf O O O Hf O O Hf O O Hf Hf O O Hf O O O O Hf Hf O O O O Hf O Hf O O Hf O O O Hf O O O Hf O Hf O O Hf O O O O Al O Al Al O Al O Al O O O O Al P P O O O", "tags": "1110001111100100011011100101100111000101100000110010101100000111001000012121221112122112221111122121211122121111212222112211112222121122222211211111111111111111111111", "positions_angstrom": [[3.547, 2.801, 12.565], [3.815, 3.35, 14.087], [6.637, 7.048, 9.106], [1.159, 3.825, 5.931], [6.919, 7.622, 5.947], [6.469, 1.469, 6.168], [10.091, 4.024, 9.805], [10.262, 2.697, 10.717], [9.86, 10.11, 12.333], [7.245, 0.208, 10.98], [1.796, 0.767, 12.737], [8.874, 3.632, 6.256], [10.361, 4.846, 8.432], [1.803, 9.787, 15.364], [3.841, 4.795, 5.735], [1.033, 4.197, 7.518], [7.846, 0.888, 6.846], [6.925, 1.318, 9.665], [4.109, 0.292, 9.851], [4.77, 3.497, 5.336], [6.189, 4.287, 10.277], [10.032, 1.229, 9.967], [1.488, 8.658, 12.983], [8.081, 8.376, 6.831], [1.217, 0.791, 8.168], [7.697, 4.06, 13.858], [1.856, 8.238, 7.349], [1.924, 8.416, 14.546], [0.48, 10.491, 9.368], [8.982, 2.022, 6.55], [10.392, 9.069, 8.8], [6.094, 4.711, 11.777], [6.271, 7.963, 10.418], [6.412, 9.029, 12.833], [2.26, 1.358, 7.065], [3.602, 4.779, 7.334], [3.718, 9.927, 8.558], [8.72, 2.869, 13.69], [2.317, 4.683, 5.143], [7.097, 2.869, 10.084], [2.441, 1.941, 11.824], [7.567, 8.204, 8.39], [1.594, 2.268, 5.916], [10.159, 4.002, 5.305], [4.715, 6.122, 5.413], [6.066, 3.047, 6.219], [4.644, 4.695, 14.096], [5.393, 1.109, 9.341], [0.318, 7.854, 7.824], [0.245, 6.421, 8.598], [1.327, 9.903, 10.616], [8.157, 9.908, 6.289], [1.231, 2.884, 11.313], [4.162, 3.597, 8.276], [9.157, 2.498, 11.936], [6.151, 9.306, 11.302], [7.372, 3.883, 5.695], [3.384, 2.216, 7.877], [7.768, 0.681, 8.431], [3.17, 9.232, 7.182], [5.41, 7.195, 6.423], [4.595, 4.063, 9.775], [7.032, 5.549, 9.595], [0.955, 9.956, 12.219], [5.585, 6.609, 7.938], [2.811, 0.039, 6.289], [3.072, 1.34, 10.45], [9.612, 7.793, 6.703], [8.996, 4.578, 7.579], [4.389, 8.449, 6.491], [5.712, 3.369, 7.791], [4.662, 9.872, 11.065], [4.264, 10.462, 23.429], [10.018, 7.023, 17.855], [5.736, 10.463, 22.044], [3.417, 10.474, 19.748], [2.972, 8.72, 23.801], [8.257, 6.962, 21.849], [7.523, 9.934, 18.066], [7.159, 8.734, 20.266], [0.744, 5.153, 18.516], [8.26, 3.462, 21.851], [9.731, 8.633, 19.922], [4.264, 3.463, 23.431], [6.848, 5.216, 22.335], [4.439, 8.702, 20.029], [5.392, 8.539, 14.477], [5.732, 6.964, 22.042], [0.165, 1.712, 23.852], [0.165, 8.714, 23.854], [8.589, 3.397, 19.804], [2.003, 3.514, 18.355], [0.598, 1.784, 18.614], [9.876, 3.405, 18.27], [1.916, 5.238, 20.235], [3.011, 10.464, 21.843], [5.412, 8.712, 23.857], [1.888, 8.758, 20.177], [9.516, 3.462, 23.432], [4.423, 5.299, 20.0], [1.598, 5.217, 22.33], [3.72, 1.282, 16.43], [5.085, 3.483, 18.381], [2.451, 3.387, 14.877], [1.602, 1.715, 22.328], [0.48, 6.966, 22.039], [7.239, 6.957, 18.403], [6.852, 1.713, 22.337], [1.901, 1.635, 20.178], [9.644, 1.682, 20.115], [6.01, 8.721, 18.552], [8.622, 6.957, 19.751], [5.736, 3.464, 22.044], [7.15, 4.99, 20.052], [1.6, 8.715, 22.327], [0.485, 10.464, 22.038], [0.163, 5.214, 23.854], [5.41, 5.214, 23.857], [9.721, 5.27, 19.91], [3.426, 3.508, 19.765], [9.514, 6.964, 23.431], [8.262, 10.457, 21.851], [4.427, 1.745, 20.01], [6.56, 5.365, 16.462], [0.487, 4.917, 16.411], [8.56, 10.401, 19.62], [3.009, 3.465, 21.847], [9.519, 10.461, 23.431], [8.223, 5.216, 23.805], [8.225, 1.715, 23.806], [0.718, 8.705, 18.539], [2.969, 5.219, 23.801], [7.155, 1.847, 19.662], [5.366, 10.364, 15.213], [6.85, 8.713, 22.335], [3.005, 6.973, 21.845], [0.484, 3.466, 22.039], [2.973, 1.716, 23.8], [4.261, 6.965, 23.43], [5.413, 1.713, 23.857], [3.314, 7.004, 19.731], [2.142, 10.341, 18.089], [8.223, 8.713, 23.807], [5.833, 5.38, 18.473], [4.976, 2.229, 14.58], [0.962, 1.832, 16.55], [8.037, 1.394, 13.769], [4.706, 7.029, 18.155], [6.231, 4.884, 13.46], [10.157, 10.472, 18.276], [10.254, 6.494, 16.11], [0.866, 3.353, 15.576], [6.147, 1.716, 16.78], [8.564, 0.706, 12.283], [6.467, 7.934, 16.125], [5.668, 1.731, 18.592], [1.925, 6.956, 18.273], [3.528, 8.028, 14.474], [6.489, 6.551, 14.215], [5.006, 0.012, 18.424], [2.154, 0.55, 16.42], [5.102, 1.28, 15.786], [7.091, 6.554, 15.685], [0.908, 7.38, 15.213], [8.595, 6.606, 15.546], [10.106, 3.121, 14.397]]}, "structure_after_r2SCAN": {"cell_angstrom": [10.5, 10.5, 29.0], "elements": "O Si Si Si O O O Si O O O Si Si O Si O Si Si Si O Si O O Si O O O Si Si O O O O O Si O O Si O O Si O O O O Si O O Si O O O O Si O Si O O O Si Si O O Si O O O O O O O O Hf O O Hf O O O O Hf O O Hf Hf O Hf O O O Hf O Hf O O O O O Hf O Hf O O O Hf O O Hf O O Hf Hf O O Hf O O O O Hf Hf O O O O Hf O Hf O O Hf O O O Hf O O O Hf O Hf O O Hf O O O O Al O Al Al O Al O Al O O O O Al P P O O O", "tags": "1110001111100100011011100101100111000101100000110010101100000111001000012121221112122112221111122121211122121111212222112211112222121122222211211111111111111111111111", "positions_angstrom": [[3.638, 2.647, 12.609], [3.926, 3.132, 14.155], [6.634, 7.04, 9.112], [1.159, 3.825, 5.931], [6.919, 7.622, 5.947], [6.469, 1.469, 6.168], [10.141, 3.99, 9.802], [10.321, 2.674, 10.744], [9.908, 9.983, 12.288], [7.264, 0.166, 10.993], [1.806, 0.69, 12.727], [8.874, 3.632, 6.256], [10.361, 4.846, 8.432], [2.003, 9.636, 15.352], [3.841, 4.795, 5.735], [1.033, 4.197, 7.518], [7.846, 0.888, 6.846], [6.934, 1.291, 9.688], [4.12, 0.261, 9.868], [4.77, 3.497, 5.336], [6.193, 4.266, 10.305], [10.09, 1.203, 9.996], [1.571, 8.563, 12.984], [8.081, 8.376, 6.831], [1.217, 0.791, 8.168], [7.799, 3.919, 13.864], [1.856, 8.238, 7.349], [2.048, 8.264, 14.538], [0.52, 10.467, 9.383], [8.982, 2.022, 6.55], [10.392, 9.069, 8.8], [6.127, 4.659, 11.817], [6.252, 7.956, 10.408], [6.435, 8.94, 12.85], [2.26, 1.358, 7.065], [3.602, 4.779, 7.334], [3.718, 9.927, 8.558], [8.818, 2.722, 13.745], [2.317, 4.683, 5.143], [7.098, 2.844, 10.098], [2.476, 1.879, 11.853], [7.567, 8.204, 8.39], [1.594, 2.268, 5.916], [10.159, 4.002, 5.305], [4.715, 6.122, 5.413], [6.066, 3.047, 6.219], [4.77, 4.47, 14.184], [5.407, 1.068, 9.352], [0.318, 7.854, 7.824], [0.245, 6.421, 8.598], [1.384, 9.831, 10.601], [8.157, 9.908, 6.289], [1.286, 2.866, 11.358], [4.162, 3.597, 8.276], [9.231, 2.422, 11.965], [6.15, 9.273, 11.333], [7.372, 3.883, 5.695], [3.384, 2.216, 7.877], [7.768, 0.681, 8.431], [3.17, 9.232, 7.182], [5.41, 7.195, 6.423], [4.601, 4.047, 9.781], [7.018, 5.54, 9.61], [1.011, 9.852, 12.214], [5.585, 6.609, 7.938], [2.811, 0.039, 6.289], [3.075, 1.312, 10.448], [9.612, 7.793, 6.703], [8.996, 4.578, 7.579], [4.389, 8.449, 6.491], [5.712, 3.369, 7.791], [4.666, 9.85, 11.094], [4.52, 10.19, 23.521], [10.222, 6.79, 17.922], [5.992, 10.192, 22.136], [3.637, 10.219, 19.824], [3.227, 8.448, 23.893], [8.512, 6.69, 21.942], [7.738, 9.685, 18.168], [7.394, 8.453, 20.346], [0.958, 4.907, 18.602], [8.516, 3.191, 21.943], [9.957, 8.36, 20.023], [4.52, 3.191, 23.524], [7.104, 4.944, 22.427], [4.671, 8.451, 20.108], [5.514, 8.332, 14.522], [5.987, 6.692, 22.134], [0.421, 1.44, 23.944], [0.42, 8.442, 23.946], [8.813, 3.14, 19.898], [2.217, 3.259, 18.437], [0.808, 1.54, 18.721], [10.089, 3.158, 18.359], [2.153, 4.974, 20.311], [3.267, 10.192, 21.935], [5.668, 8.44, 23.949], [2.126, 8.508, 20.26], [9.772, 3.191, 23.524], [4.658, 5.044, 20.081], [1.854, 4.945, 22.422], [3.851, 1.109, 16.546], [5.324, 3.229, 18.459], [2.551, 3.152, 14.925], [1.857, 1.443, 22.42], [0.736, 6.694, 22.131], [7.455, 6.699, 18.456], [7.107, 1.441, 22.429], [2.142, 1.37, 20.26], [9.881, 1.444, 20.224], [6.225, 8.466, 18.638], [8.825, 6.693, 19.835], [5.992, 3.192, 22.137], [7.392, 4.758, 20.135], [1.856, 8.444, 22.419], [0.741, 10.193, 22.13], [0.419, 4.942, 23.946], [5.665, 4.942, 23.95], [9.956, 5.025, 19.994], [3.655, 3.248, 19.847], [9.77, 6.692, 23.523], [8.518, 10.185, 21.943], [4.664, 1.484, 20.081], [6.713, 5.167, 16.492], [0.65, 4.706, 16.471], [8.782, 10.144, 19.715], [3.265, 3.194, 21.94], [9.775, 10.189, 23.523], [8.478, 4.944, 23.897], [8.481, 1.444, 23.898], [0.925, 8.453, 18.654], [3.225, 4.947, 23.893], [7.389, 1.581, 19.721], [5.422, 10.127, 15.292], [7.106, 8.442, 22.427], [3.26, 6.701, 21.937], [0.74, 3.194, 22.131], [3.228, 1.444, 23.892], [4.517, 6.693, 23.522], [5.669, 1.441, 23.949], [3.536, 6.747, 19.818], [2.341, 10.088, 18.149], [8.478, 8.441, 23.9], [6.048, 5.132, 18.559], [5.062, 1.975, 14.623], [1.099, 1.599, 16.627], [8.122, 1.254, 13.771], [4.912, 6.768, 18.239], [6.325, 4.741, 13.511], [10.37, 10.224, 18.394], [10.434, 6.299, 16.179], [0.978, 3.121, 15.661], [6.304, 1.471, 16.804], [8.638, 0.611, 12.27], [6.599, 7.743, 16.196], [5.89, 1.47, 18.655], [2.131, 6.703, 18.368], [3.651, 7.838, 14.427], [6.633, 6.39, 14.272], [5.207, -0.243, 18.474], [2.305, 0.328, 16.503], [5.208, 1.057, 15.86], [7.246, 6.375, 15.754], [1.05, 7.218, 15.23], [8.752, 6.432, 15.617], [10.195, 2.923, 14.483]]}, "run_times": ["melt and quench of 2 cells with the learned potential PET-MAD, 64 runs (166 atoms): 2,057 to 5,194 s each on 4 vCPUs (AMD EPYC, Intel Xeon).", "r²SCAN relaxation, 127 runs (166 atoms): 99 to 726 s each on 16 vCPUs (AMD EPYC, Intel Xeon).", "HSE06 single point, 4 runs (166 atoms): 439 to 823 s each on 16 vCPUs (AMD EPYC, Intel Xeon)."]}